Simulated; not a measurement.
{"formula": "ScAuAl2", "space_group": "P4/mmm", "property": "Bader charges", "method": {"name": "r²SCAN, with Bader's analysis of the density", "program": "our DFT code", "known_error": "In our tests on over 100 crystals, our DFT code's and VASP's mean charges of an element differed by 0.01 e in the median, and by about 0.3 e at most, in perchlorates, where our DFT code's match a calculation with all the electrons."}, "notes": ["A Bader charge is not an oxidation state: in a salt it's usually smaller, and in an alloy it also counts how the atoms share the space.", "Our own script averages the atoms' charges, and gives any maximum of the density on a bond between two like atoms of a non-metal or metalloid to those atoms.", "Electrons between the atoms, as in an electride, count as an atom's unless the density has a maximum there.", "The values leave out spin–orbit coupling."], "values": {"mean_charges_e": {"Sc": 1.44, "Au": -2.09, "Al": 0.32}, "mean_basin_volumes_Å3": {"Sc": 10.9, "Au": 27.8, "Al": 15.1}}, "structure": {"cell": {"a": 4.108, "c": 4.079}, "sites": [["Sc", "1a", 0, 0, 0], ["Au", "1c", 0.5, 0.5, 0], ["Al", "2e", 0, 0.5, 0.5]], "relaxed_in": "r²SCAN", "starting_structure": "a calculated one from the Alexandria database"}, "ground_state": {"method": "r²SCAN", "program": "our DFT code", "energy_above_hull_meV_per_atom": 81, "magnetic_order": "none"}, "notes_on_the_results": {"notes": ["The remaining notes are on the crystal's structure and ground state.", "Another structure of this formula, one from Alexandria in space group Cmcm, lies 76 meV per atom below the crystal."]}, "run_times": {"this_property": ["Our DFT code, r²SCAN single point with Bader charges (4 atoms, 3,042 k-points): 19 s on 4 vCPUs (Intel Xeon)."]}}